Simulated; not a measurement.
{"title": "Rh dissolved in Al₃Sc", "series": ["Guests in Al₃Sc, on the Al site", "Guests in Al₃Sc, on the Sc site", "Rh in intermetallic compounds, on a host atom's site"], "method": "Plane-wave PAW DFT in our DFT code, in a neutral periodic cell of the ideal crystal, of fixed size, at 0 K, with no zero-point energy or spin–orbit coupling. The learned potential PET-OMat-S 1.0 proposed starting structures, and gives none of the values. r²SCAN relaxed them with quicker settings: a 2×2×2 k-mesh, a smearing of 0.2 eV, coarser grids, larger cores for a host's late metals, and plane waves that fade out around 390 eV. r²SCAN's energies are single points at those structures, on a 6×6×6 mesh (interpolated from a coarser one) with that cutoff at 450 eV and a search for lower electronic and magnetic states, and are extrapolated from a smearing of 0.1 eV to none. PBEsol, RPBE and optB86b-vdW gave single points on the coarse mesh, with spin only where r²SCAN has moments and with those structures stretched to each one's own lattice, and take r²SCAN's correction for the mesh.", "definitions": "A solution energy is that of putting one guest atom in the crystal, and is positive where that costs energy. The guest comes from face-centred cubic Rh. A removed host atom goes to a reservoir at either of two limits. Each is where the host meets that pure element (face-centred cubic Al; hexagonal close-packed Sc) or, if that comes first, where the other element's vacancies cost nothing. Each method has its own limits, which are named as in r²SCAN. These are outer bounds, which ignore antisites, the host's other compounds and any that the guest would form. A relaxation volume is by how much the defect would swell a free crystal, from the cell's pressure. The strain energy is roughly what that swelling would take off the solution energy, and hasn't been taken off. A route's highest saddle includes the making of any vacancy, and so is its activation energy in equilibrium, along its easiest direction. Routes and sites that aren't listed aren't compared, and may be lower.", "known_errors": "These solution energies haven't been checked against measurements. In compounds, activation energies were on average 51% off the measured ones, and 9 of 10 were too high. That misses our mark for the values. In tests, a final mesh 1.6 times as dense moved 9 solution energies by 0.03 eV on average (0.9% of their size, and 0.06 eV at most). Cells of twice the size moved 15 solution energies by 0.05 eV on average (1.4% of their size, and 0.19 eV at most). VASP in our DFT code's place moved 9 solution energies by 0.01 eV on average (0.3% of their size, and 0.03 eV at most).", "host": {"name": "Al₃Sc", "structure": "Cu₃Au type", "space_group": "Pm-3m (221)", "r²SCAN lattice constants, Å": [4.087, 4.087, 4.087], "r²SCAN bulk modulus, GPa": 94, "supercell": "108 sites, at least 12.26 Å from their images", "formation energy, eV per atom": {"r²SCAN": -0.49, "PBEsol": -0.47, "RPBE": -0.44, "optB86b-vdW": -0.48}, "r²SCAN mean Bader charges, e": {"Al": -0.42, "Sc": 1.26}, "r²SCAN chemical potentials, in eV from the pure elements'": {"Al-rich": {"Al": 0.0, "Sc": -1.97}, "Sc-rich": {"Al": -0.66, "Sc": 0.0}}}, "sites": {"on the Al site": {"solution energy, eV": {"against pure Al": {"r²SCAN": -1.37, "PBEsol": -1.2, "RPBE": -1.3, "optB86b-vdW": -1.21}, "Al-rich": {"r²SCAN": -1.37, "PBEsol": -1.2, "RPBE": -1.3, "optB86b-vdW": -1.21}, "Sc-rich": {"r²SCAN": -2.02, "PBEsol": -1.83, "RPBE": -1.88, "optB86b-vdW": -1.85}}, "agreement": "r²SCAN, PBEsol, RPBE and optB86b-vdW put its value against pure Al from -1.37 to -1.20 eV, a spread of 12% of r²SCAN's value.", "in r²SCAN": {"guest's nearest atoms' distances, Å": {"Al": [2.76, 2.76, 2.76, 2.76, 2.76, 2.76, 2.76, 2.76], "Sc": [2.95, 2.95, 2.95, 2.95]}, "guest's Bader charge, e": -2.35, "guest's Bader volume, Å³": 26.2, "guest's moment, μB": 0.0, "relaxation volume, Å³": -2.9, "those distances in the perfect crystal, Å": {"Al": [2.89, 2.89, 2.89, 2.89, 2.89, 2.89, 2.89, 2.89], "Sc": [2.89, 2.89, 2.89, 2.89]}, "guest's distance from the site, Å": 0.0, "largest move of a host atom, Å": 0.13, "strain energy of the fixed cell, eV": 0.0, "atoms around the guest (x y z from it, Å)": "Al 0.00 -1.96 1.95; Al -1.96 0.00 1.95; Al 0.00 1.96 1.95; Al 1.96 0.00 1.95; Al 0.00 -1.96 -1.95; Al -1.96 0.00 -1.95; Al 1.96 0.00 -1.95; Al 0.00 1.96 -1.95; Sc -2.09 -2.09 0.00; Sc 2.09 -2.09 0.00; Sc -2.09 2.09 0.00; Sc 2.09 2.09 0.00"}}, "on the Sc site": {"solution energy, eV": {"against pure Sc": {"r²SCAN": 0.93, "PBEsol": 1.02, "RPBE": 0.7, "optB86b-vdW": 0.97}, "Al-rich": {"r²SCAN": -1.04, "PBEsol": -0.88, "RPBE": -1.05, "optB86b-vdW": -0.95}, "Sc-rich": {"r²SCAN": 0.93, "PBEsol": 1.02, "RPBE": 0.7, "optB86b-vdW": 0.97}}, "agreement": "r²SCAN, PBEsol, RPBE and optB86b-vdW put its value against pure Sc from 0.70 to 1.02 eV, a spread of 34% of r²SCAN's value.", "in r²SCAN": {"guest's nearest atoms' distances, Å": {"Al": [2.47, 2.47, 2.47, 2.47, 2.85, 2.85, 2.85, 2.85]}, "guest's Bader charge, e": -2.92, "guest's Bader volume, Å³": 28.7, "guest's moment, μB": 0.0, "relaxation volume, Å³": -3.7, "those distances in the perfect crystal, Å": {"Al": [2.89, 2.89, 2.89, 2.89, 2.89, 2.89, 2.89, 2.89, 2.89, 2.89, 2.89, 2.89]}, "guest's distance from the site, Å": 0.71, "largest move of a host atom, Å": 0.13, "strain energy of the fixed cell, eV": 0.0, "atoms around the guest (x y z from it, Å)": "Al -2.06 0.00 1.36; Al 0.00 2.06 1.36; Al 0.00 -2.07 1.35; Al 2.07 0.00 1.35; Al -1.95 1.95 -0.71; Al -1.95 -1.95 -0.71; Al 1.95 1.95 -0.71; Al 1.95 -1.95 -0.71; Al -1.97 0.00 -2.71; Al 0.00 1.97 -2.71; Al 0.00 -1.98 -2.71; Al 1.98 0.00 -2.71; Sc 0.00 0.00 3.41"}}}, "compared": {"Al-rich": {"lowest of these sites": {"r²SCAN": "Al site", "PBEsol": "Al site", "RPBE": "Al site", "optB86b-vdW": "Al site"}, "each route's highest saddle over the guest on its lowest site, eV": {"by Al vacancies": {"r²SCAN": 3.27, "PBEsol": 3.35, "RPBE": 2.91, "optB86b-vdW": 3.16}}}, "Sc-rich": {"lowest of these sites": {"r²SCAN": "Al site", "PBEsol": "Al site", "RPBE": "Al site", "optB86b-vdW": "Al site"}, "each route's highest saddle over the guest on its lowest site, eV": {"by Al vacancies": {"r²SCAN": 2.61, "PBEsol": 2.72, "RPBE": 2.33, "optB86b-vdW": 2.52}}}}, "run_times": ["r²SCAN relaxation of the perfect supercell, in our DFT code (108 atoms): 33 s on 16 vCPUs (AMD EPYC).", "r²SCAN single points at the full cutoff, on the fine mesh with a search for lower electronic states, and on the coarse mesh, in our DFT code, 3 runs (108 atoms): 340 to 771 s each on 16 vCPUs (AMD EPYC, Intel Xeon, Intel Xeon 6975P-C).", "single points in PBEsol, RPBE, optB86b-vdW, in our DFT code, 3 runs (108 atoms): 67 to 486 s each on 8 vCPUs (AMD EPYC, Intel Xeon).", "relaxations of a reference crystal or molecule in each functional, in our DFT code, 8 runs (1 to 4 atoms): 5 to 20 s each on 8 vCPUs (AMD EPYC).", "a search for single sites' forms with the learned potential PET-OMat-S 1.0, which only proposes structures, 2 runs (108 atoms): 46 to 66 s each on 4 vCPUs (AMD EPYC).", "r²SCAN relaxations of one site, in our DFT code, 2 runs (108 atoms): 145 to 228 s each on 8 vCPUs (Intel Xeon)."]}